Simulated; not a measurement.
{"formula": "RuSbAs", "space_group": "Pmn2_1", "property": "effective masses", "method": {"name": "r²SCAN without spin–orbit coupling or phonons, as the bare bands' conductivity masses, averaged over each edge's carriers at 300 K", "program": "The DFT code and BoltzTraP2 26.3.1", "known_error": "We have no test on the edges of a gap that may lie between d levels, whose masses depend strongly on the functional."}, "notes": ["A carrier's mass is the harmonic mean over directions.", "The distance to the next band is the least at one k-point, among the states within 0.1 eV of the edge.", "Spin–orbit coupling on its heavy atoms can change the masses markedly.", "Coordinates of k are in the reciprocal axes of the conventional cell."], "caution": "Some of these results are doubtful; see the notes after them.", "values": {"electron_mass_mₑ": 0.79, "electron_masses_by_direction_mₑ": {"along b": 0.51, "along a": 0.75, "along c": 2.0}, "electron_density_of_states_mass_mₑ": 1.5, "effective_density_of_conduction_states_at_300_K_per_cm3": 4.5e+19, "conduction_bottom_at": "near k = (0.26, 0, 0)", "distance_to_the_next_conduction_band_eV": 0.45, "hole_mass_mₑ": 0.64, "hole_masses_by_direction_mₑ": {"along a": 0.59, "along b": 0.66, "along c": 0.67}, "hole_density_of_states_mass_mₑ": 2.0, "effective_density_of_valence_states_at_300_K_per_cm3": 7.3e+19, "valence_top_at": "near k = (0.13, 0.37, 0.02)", "distance_to_the_next_valence_band_eV": 0.0}, "structure": {"cell": {"a": 3.117, "b": 5.703, "c": 6.463}, "sites": [["Ru", "2a", 0, 0.2298, 0], ["Sb", "2a", 0, 0.4205, 0.369], ["As", "2a", 0, 0.066, 0.6432]], "relaxed_in": "r²SCAN", "starting_structure": "a calculated one from the Open Quantum Materials Database"}, "ground_state": {"method": "r²SCAN", "program": "dft", "energy_above_hull_meV_per_atom": 23, "magnetic_order": "none"}, "notes_on_the_results": {"notes": ["HSE06 puts the valence top at zone-boundary point k = (0.5, 0.5, 0.5), so the holes' masses may differ from these.", "The gap of these bands, 0.41 eV, is well under HSE06's with spin–orbit coupling, 0.72, but HSE06 can overstate the gaps of such compounds, so either may be the nearer.", "The remaining notes are on the crystal's structure and ground state.", "In r²SCAN, a gap as narrow as this crystal's is often half the real one, or less."]}, "run_times": {"this_property": ["r²SCAN single point with band energies, 5 runs (6 atoms, 200 k-points): from 12 s (bands at 2 k-points) to 34 s (bands at 281 k-points) on 4 vCPUs (AMD EPYC), summing to 1.9 min.", "r²SCAN single point with band energies, 2 runs (6 atoms, 200 k-points, bands at 320 k-points): 11 s each on 16 vCPUs (AMD EPYC).", "BoltzTraP2, band interpolation and Boltzmann transport (6 atoms, 4 bands, 655 irreducible k-points): 31 s on 4 vCPUs (Intel Xeon).", "Together these used 16 vCPU-minutes."]}}